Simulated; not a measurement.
{"formula": "Rb2TlNbCl6", "space_group": "I4/m", "property": "relaxed structure and formation energy", "method": {"name": "r²SCAN+rVV10", "program": "our DFT code"}, "notes": ["A learned potential took the relaxation's first steps, and DFT finished it. No distortion of lower symmetry was looked for, except any that an order of spins or orbitals brings, so the crystal may be unstable against one.", "The values with spin–orbit coupling rest on a further run, with no atom moved and the spins started along c. All the others leave it out. In our tests on six compounds, our DFT code and VASP differed by 0.01 eV per atom on average in the coupling's effect on the formation energy.", "The hull is built from a list of measured and predicted phases of these elements, in the same method. Most of those were relaxed by a learned potential and then loosely by DFT, which in a few left the potential's cell as it was.", "In our tests the cohesive energies of 22 transition metals missed by 0.4 eV per atom on average, and a compound carries its elements' errors in proportion.", "Without spin–orbit coupling, which lowers free atoms of Tl, Pb, Bi and Po, the cohesive energy is too high.", "A label such as Cl1 counts that element's sites, in the structure's order.", "The formation energy is relative to bcc Rb, hcp Tl, bcc Nb and Cl₂ molecules.", "Our list of phases has no other structure of this formula, so none was compared.", "Its gap is called direct or indirect in the zone of the magnetic cell, which is twice as large as the crystal's primitive cell and folds its bands.", "Without a U, the gap in r²SCAN+rVV10 of a compound with moments on an open d shell can be several times too narrow.", "r²SCAN+rVV10 can choose the wrong magnetic order, or give one to a crystal that really has none."], "caution": "Some of these results are doubtful; see the notes after them.", "values": {"formation_energy_eV_per_atom": -1.787, "energy_above_hull_meV_per_atom": 59, "cohesive_energy_eV_per_atom": 3.65, "band_gap_eV": 0.59, "gap_is_direct": true, "least_direct_gap_eV": 0.59, "density_g_per_cm3": 3.67, "volume_Å3_per_atom": 30.84, "magnetic_order": "antiferromagnetic", "kind_of_order_is_decided_in_this_method": false, "net_moment_μB_per_formula_unit": 0.0, "formation_energy_with_spin_orbit_eV_per_atom": -1.769, "band_gap_with_spin_orbit_eV": 0.56, "dimensions_of_bonding": 3, "is_polar": false, "nearest_neighbours_Å": {"Nb–Cl": 2.47, "Tl–Cl": 3.04, "Rb–Cl": 3.33}, "neighbours": {"Rb": "8 Cl (4 at 3.33 and 4 at 3.72 Å)", "Tl": "6 Cl (4 at 3.04 and 2 at 3.06 Å) [TlCl₆ octahedron]", "Nb": "6 Cl (4 at 2.47 and 2 at 2.55 Å) [NbCl₆ octahedron]", "Cl1": "1 Nb at 2.55 Å, 1 Tl at 3.06 Å (Nb–Cl–Tl 180°) and 4 Rb at 3.72 Å", "Cl2": "1 Nb at 2.47 Å, 1 Tl at 3.04 Å and 2 Rb at 3.33 Å"}, "lowest_mixture_of_other_formulas": [{"formula": "Rb3Nb2Cl9", "space_group": "P6_3/mmc", "share_of_atoms": 0.7, "formation_energy_eV_per_atom": -1.964, "structure_is_by_analogy": true}, {"formula": "TlCl", "space_group": "Pm-3m", "share_of_atoms": 0.2, "formation_energy_eV_per_atom": -1.214, "structure_is_from": "the Materials Project"}, {"formula": "RbCl", "space_group": "Pm-3m", "share_of_atoms": 0.1, "formation_energy_eV_per_atom": -2.282, "structure_is_from": "the Materials Project"}], "energy_above_that_mixture_meV_per_atom": 59}, "structure": {"cell": {"a": 7.414, "c": 11.221}, "sites": [["Rb", "4d", 0, 0.5, 0.25], ["Tl", "2a", 0, 0, 0], ["Nb", "2b", 0, 0, 0.5], ["Cl", "4e", 0, 0, 0.2732], ["Cl", "8h", 0.1982, 0.3591, 0]], "relaxed_in": "r²SCAN+rVV10", "before_relaxation": {"source": "a calculated one from the Open Quantum Materials Database", "space_group": "I4/m", "cell": {"a": 7.547, "c": 11.271}, "sites": [["Rb", "4d", 0, 0.5, 0.25], ["Tl", "2a", 0, 0, 0], ["Nb", "2b", 0, 0, 0.5], ["Cl", "4e", 0, 0, 0.2759], ["Cl", "8h", 0.2001, 0.3607, 0]]}}, "notes_on_the_results": {"notes": ["Through its 6 Cl, Tl shares corners with 6 Nb. Through its 6 Cl, Nb shares corners with 6 Tl. That count leaves out Rb.", "The RbCl in the mixture lies 5 meV per atom below its usual form, which is in space group Fm-3m (COD 9009736).", "The magnetic order is undecided, since the lowest states are too close to rank with confidence. The spins lie 7.4 Å or more apart and hardly couple, so they would be paramagnetic at all but the lowest temperatures.", "The gap depends on the order: in r²SCAN+rVV10 and on the same k-points, another state, with a net moment of 2.0 μB per formula unit, has a gap that is 0.06 eV narrower.", "Spin–orbit coupling changes the gap by at most a third, and on average narrows the direct gaps by under a third of the least one, so the bands are taken not to be inverted by it."], "on_the_method": {"known_error": "On compounds with a large volume per atom in our tests, it missed measured formation enthalpies by 0.06 eV per atom and volumes by 1.7% on average. Its competing phases and elements may have used any of our builds. Put on one zero, their energies agreed within 0.13 meV per atom in nine of ten, but about one magnetic run in fifty ended in another state."}}, "run_times": {"relaxation_and_ground_state": ["The learned potential PET-MAD, first guess at the structure, which DFT may not use (10 atoms): 9 s on 4 vCPUs (AMD EPYC).", "Our DFT code, r²SCAN+rVV10 single point, 3 runs (10 atoms): from 4 s (4×4×4 k-mesh, light settings) to 6 s (3×3×3 k-mesh, spin-polarised) on 4 vCPUs (AMD EPYC), summing to 15 s.", "Our DFT code, r²SCAN+rVV10 single point, 4 runs (spin-polarised): from 5 s to 16 s (both of those: 20 atoms, 32 k-points, light settings) on 16 vCPUs, summing to 40 s.", "Our DFT code, r²SCAN+rVV10 relaxation, 4 runs (spin-polarised): from 6 s (10 atoms, 128 k-points, 2 steps) to 17 s (20 atoms, 64 k-points, 2 steps) on 16 vCPUs, summing to 42 s.", "Our DFT code, r²SCAN+rVV10 single point with band energies, 3 runs (20 atoms, spin-polarised): from 49 s (64 k-points, bands at 144 k-points) to 57 s (64 k-points, bands at 45 k-points) on 16 vCPUs (Intel Xeon), summing to 2.7 min.", "Our DFT code, r²SCAN+rVV10+SOC single point with band energies, 2 runs (20 atoms, 24 k-points): 87 s (bands at 12 k-points) and 92 s (with a search for the band edges over many further k-points) on 16 vCPUs (Intel Xeon).", "Together these used 1.9 vCPU-hours."]}}